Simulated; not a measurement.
{"material": "amorphous Hf₅₃Al₄₇ oxide", "nominal_atomic_percent": {"Al": 17.0, "Hf": 19.17, "O": 63.83}, "how_its_cells_were_made": "The learned potential PET-MAD-S 1.6 cooled 6 melts of about 100 atoms (starting temperature 4100 to 4400 K) at 90 to 98 K/ps, with its pressure corrected to DFT's, to 45% of their starting temperature, and then to 300 K in a few ps. VASP, in r²SCAN+rVV10 without spin, then relaxed each glass's atoms and volume at 0 K. Springs kept the hot anions from pairing. So fast a quench leaves more disorder than a real glass has, and the composition may really crystallise or unmix.", "cell": "Number 4 of 6. One cell's values scatter about the glass's.", "atoms_in_the_cell": {"Al": 18, "Hf": 19, "O": 65}, "structure": {"method": "A learned potential's quench, last relaxed in r²SCAN+rVV10 by our DFT code.", "cubic_cell_side_angstrom": 10.424, "positions_angstrom": {"Al": [[5.84, 8.5, 9.35], [1.58, 9.3, 3.34], [8.7, 1.51, 2.93], [3.07, 9.98, 5.74], [0.7, 6.35, 4.36], [10.14, 5.87, 7.14], [5.81, 9.35, 6.7], [2.7, 4.88, 1.16], [6.81, 3.4, 1.4], [2.45, 5.51, 8.7], [0.57, 8.58, 6.88], [8.23, 9.08, 4.74], [8.65, 8.74, 8.39], [0.68, 7.24, 9.84], [6.33, 4.41, 4.43], [3.65, 7.83, 7.69], [10.03, 3.45, 4.82], [5.73, 6.02, 1.7]], "Hf": [[6.76, 6.42, 6.64], [6.77, 8.75, 1.93], [2.49, 2.0, 3.27], [9.55, 7.37, 2.07], [7.89, 3.39, 7.21], [10.14, 3.88, 1.63], [10.37, 0.77, 5.72], [5.63, 0.85, 3.67], [0.35, 2.81, 8.66], [4.67, 0.79, 0.63], [4.73, 2.15, 6.26], [5.09, 3.65, 9.17], [2.62, 0.33, 8.68], [2.68, 4.59, 6.01], [4.12, 7.13, 4.13], [10.37, 10.41, 0.63], [7.35, 0.9, 9.18], [7.85, 5.84, 9.96], [3.15, 7.86, 0.87]], "O": [[6.28, 10.03, 10.4], [7.14, 9.76, 7.89], [8.75, 2.24, 8.71], [0.44, 4.81, 5.53], [3.39, 3.12, 4.88], [0.82, 6.07, 8.52], [9.42, 9.41, 6.35], [0.39, 7.11, 5.98], [2.89, 7.35, 9.29], [3.27, 9.85, 0.06], [0.9, 8.58, 0.72], [7.51, 7.82, 9.49], [2.46, 5.98, 4.45], [5.7, 7.35, 3.0], [10.41, 8.42, 8.56], [3.4, 4.56, 9.91], [9.11, 3.2, 3.39], [0.63, 3.78, 10.31], [9.49, 4.37, 7.86], [7.05, 1.83, 2.4], [8.58, 6.79, 7.49], [3.05, 8.41, 2.92], [5.1, 9.98, 2.16], [4.37, 3.86, 7.26], [6.93, 8.25, 5.81], [9.17, 0.28, 4.11], [9.7, 1.72, 1.47], [4.61, 9.42, 8.21], [6.79, 4.83, 8.29], [1.74, 6.28, 0.73], [3.92, 5.92, 1.97], [7.64, 4.76, 5.63], [4.17, 8.51, 5.73], [6.03, 2.72, 4.8], [5.18, 7.72, 0.45], [10.27, 5.53, 2.92], [1.81, 3.88, 7.71], [1.9, 3.64, 2.18], [4.26, 2.01, 2.19], [5.28, 5.69, 5.17], [3.92, 1.79, 9.35], [8.34, 4.11, 0.75], [3.31, 0.91, 6.85], [6.28, 2.18, 7.79], [8.4, 7.71, 3.65], [6.95, 9.8, 3.68], [7.45, 6.72, 1.37], [1.45, 0.37, 2.42], [1.42, 9.79, 5.08], [9.65, 6.47, 0.16], [5.45, 7.27, 7.91], [0.57, 7.9, 3.4], [2.25, 9.05, 7.31], [3.63, 0.56, 4.32], [5.75, 0.39, 5.75], [0.85, 1.09, 7.46], [1.14, 1.11, 9.87], [9.17, 2.41, 5.98], [5.97, 4.86, 0.26], [3.13, 6.18, 7.14], [8.98, 10.23, 9.55], [8.8, 9.27, 1.56], [0.89, 2.21, 4.57], [6.3, 4.55, 2.7], [6.2, 2.3, 0.02]]}}, "density": {"method": "The volume that VASP's r²SCAN+rVV10 gave after the learned potential's quench.", "known_error": "It was 4% from the measured density (root mean square) in 45 oxide glasses and dense films.", "g_per_cm3": 7.21}, "thermal_conductivity": {"method": "Calculated by the harmonic theory of Allen and Feldman, in r²SCAN+rVV10 without spin, by our plane-wave PAW DFT code. That relaxed the cell's atoms again at its volume, to 0.003 eV/Å, and found its force constants by perturbation theory, at 500 eV and Γ. They were interpolated to 4×4×4 wavevectors, with the long-ranged forces of the Born charges. A mode's diffusivity sums its couplings to the others by the heat flux, and we gave that sum's delta function a Gaussian's standard deviation of 1.3 meV, which is four spacings of the lower half of the modes. The modes have Bose–Einstein statistics, and the structure is frozen at every temperature. Anharmonicity, the long free paths of sound waves, any electrons' heat and a film's interfaces are left out.", "known_error": "It usually reads low, and it failed its check on films. For about 55 bulk oxide glasses at room temperature, it gave a median 0.8 of the measured value, and 0.65 to 1.1 for eight in ten. About a quarter of those were measured as diffusivities, which we multiplied by our own heat capacities. For 19 oxide and nitride films the median was 0.8 too, but that range was 0.5 to 1.6, and it predicted the changes between one laboratory's films no better than assuming none. In–Zn and In–Ga–Zn oxides read 0.45 to 0.75, and no oxide of Hf or Zr could be checked. Other temperatures are nearly unchecked, and the cold values can be much lower still, as Si₃N₄'s was at 100 K.", "at_300_k_w_per_m_k": 0.987, "along_x_y_and_z_at_300_k_w_per_m_k": [1.04, 0.943, 0.977], "by_temperature_w_per_m_k": {"100 K": 0.405, "150 K": 0.607, "200 K": 0.772, "250 K": 0.896, "300 K": 0.987, "400 K": 1.1, "500 K": 1.17, "600 K": 1.21}}, "dielectric_response": {"method": "Perturbation theory in r²SCAN+rVV10 by our DFT code, on a shifted 2×2×2 mesh, with the ions' part from the harmonic modes at Γ. One soft mode can dominate that part in a cell.", "known_error": "These weren't themselves checked against measurements. In 356 oxide cells both constants were a median 2% above those of a method in VASP, whose static constant erred by about 25% against measured oxides. That one was 1.6 to 1.8 times too high for five of nine films with much La or Zr, and only 0.4 to 0.6 of the four highest measured constants, those of Nb₂O₅, SrTa₂O₆, LaLuO₃ and a bismuth borate.", "electronic_dielectric_constant": 3.84, "static_dielectric_constant": 22.7, "mean_born_charges_e": {"Al": 3.03, "Hf": 4.91, "O": -2.27}}, "run_times": ["r²SCAN+rVV10 relaxation, perturbation theory with a field and Allen–Feldman sums in our DFT code (102 atoms): 671 s on 16 vCPUs (AMD EPYC)."]}